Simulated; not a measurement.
{"formula": "NaCu6InO8", "space_group": "Pm-3", "property": "refractive index and optical absorption", "method": {"name": "r²SCAN by independent particles, moved to HSE06's gap, without excitons, local fields, phonons or spin–orbit coupling", "program": "dft", "known_error": "We have no test on magnets, and in our tests on 54 other crystals with direct gaps over 1.2 eV, it missed the refractive index measured below the gap by 3% on average."}, "notes": ["Spin–orbit coupling, which is left out, may change the gap and this spectrum.", "The onsets share the error of HSE06's gap. In our tests on nine magnetic oxides of copper, HSE06's gap was always wider than the measured one, by 1.4 eV on average.", "The remaining notes are on the crystal's structure and ground state.", "r²SCAN can choose the wrong magnetic order, or give one to a crystal that really has none."], "caution": "Some of these results are doubtful; see the notes after them.", "values": {"refractive_index_at_long_wavelengths": 2.58, "electronic_permittivity": 6.63, "refractive_index_at_589_nm": 2.85, "abbe_number": null, "onset_of_direct_absorption_at_1_per_μm_eV": 2.85, "onset_above_band_gap_eV": 0.35, "onset_of_direct_absorption_at_10_per_μm_eV": 2.94, "direct_absorption_at_589_nm_per_μm": 0, "efficiency_of_an_ideal_solar_cell_0.5_μm_thick_by_direct_absorption_percent": 5.7}, "structure": {"cell": {"a": 5.499}, "sites": [["Na", "1a", 0, 0, 0], ["Cu", "6f", 0.2454, 0, 0.5], ["In", "1b", 0.5, 0.5, 0.5], ["O", "8i", 0.258, 0.258, 0.258]], "relaxed_in": "r²SCAN", "starting_structure": "a calculated one, made by putting other elements into a structure from the Materials Project or the Crystallography Open Database and relaxing it with the learned potential PET-OMat"}, "ground_state": {"method": "r²SCAN", "program": "dft", "energy_above_hull_meV_per_atom": 58, "magnetic_order": "antiferromagnetic"}, "notes_on_the_results": {"notes": ["Every transition is moved up by 2.24 eV, which makes the least direct gap 2.78 eV, as in HSE06. The band gap in HSE06 is 2.49 eV, and without phonons nothing is absorbed between the two.", "The transition across r²SCAN's least direct gap is forbidden or nearly so: its Kane energy 2|p|²/m is under 0.01 eV. The first transition at that point whose mean Kane energy is 1 eV or more lies 1.12 eV higher.", "The polarisations' onsets lie close together: their spread, from where one reaches 1 per μm to where all do, is 0.08 eV.", "Up to 10 eV, the mean ε₂, smoothed by 0.1 eV, has peaks of 11 at 3.8 eV and 5.8 at 7.8 eV.", "The mean index rises by 0.3328 from 656 to 486 nm, for an Abbe number of 5.6, which doesn't count, since with phonons the crystal would absorb some of that light across its indirect gap.", "Sunlight (AM1.5G) offers 6.3 mA/cm² above the band gap of 2.49 eV, of which a film 500 nm thick on a mirror, with no reflection at its front, absorbs 2.9 by direct transitions. With only the radiative loss of a perfect absorber with that gap, a film's efficiency would be 5.7%. That is as uncertain as the absorption near the edge.", "The shift exceeds the gap that it corrects, so the strength of the absorption near the edge is uncertain. Where that absorption is strong, the index is uncertain too, even at long wavelengths. In a magnet one shift for all transitions is crude, and those within an ion's own shell, which colour many such crystals, are missing. Its magnetic order, with its orbitals, has less symmetry than the given structure, and so adds to any difference between polarisations. Domains, or warmth, would average that part out.", "The order of its spins splits polarisations that the given structure makes alike, so the spread of the onsets is unsure, and the birefringence may owe something to that order.", "The remaining notes are on the crystal's structure and ground state.", "In its magnetic order, a distortion strains the crystal by up to 0.3% and shifts atoms by up to 0.05 Å, which is averaged out in the structure that is given.", "Without a U, the gap in r²SCAN of a compound with moments on an open d shell can be several times too narrow."]}, "run_times": {"this_property": ["HSE06 single point with band energies (32 atoms, 24 k-points, bands at 7 k-points, spin-polarised): 3.0 min on 16 vCPUs (Intel Xeon).", "r²SCAN single point with independent-particle optics (32 atoms, 120 k-points, 60-point k-mesh for the optics, 264 bands, k·p interpolation between the k-points, spin-polarised): 4.1 min on 16 vCPUs (Intel Xeon).", "r²SCAN single point with independent-particle optics (32 atoms, 120 k-points, 1 k-point for the optics, 39 empty bands, spin-polarised): 89 s on 16 vCPUs (Intel Xeon).", "Together these used 2.3 vCPU-hours."]}}